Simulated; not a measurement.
{"formula": "CsCaCuCl4", "space_group": "P2_1/m", "property": "refractive index and optical absorption", "method": {"name": "r²SCAN+rVV10 by independent particles, moved to HSE06's gap, without excitons, local fields, phonons or spin–orbit coupling", "program": "dft", "known_error": "In our tests on 54 crystals with direct gaps over 1.2 eV, it missed the refractive index measured below the gap by 3% on average, while Abbe numbers were about a quarter too high, and absorption near the edge was often only half the measured."}, "notes": ["The onsets rest on HSE06's gap, which is too narrow in such halides, and leave out excitons, which lower a real edge and so take back part of that error. In our tests on five, that gap lay from 1.5 eV under the measured edge of absorption to 0.3 above it.", "The remaining notes are on the crystal's structure and ground state.", "r²SCAN binds monovalent Cu in halides too weakly against divalent Cu and the metal, by 0.3 to 0.5 eV for each Cu atom in our tests against measurement. So it makes the real CuCl, CuBr and CuI unstable, and halides with less Cu too stable.", "r²SCAN+rVV10 puts Cu's and Ag's filled d levels too high, so such a compound's gap is typically 1 to 2 eV too narrow, and can close."], "values": {"refractive_index_at_long_wavelengths": 1.74, "electronic_permittivity": 3.02, "refractive_index_at_589_nm": 1.76, "refractive_index_at_589_nm_by_polarisation": {"along b": 1.74, "at 18° from c": 1.77, "at 36° from a": 1.78}, "birefringence_at_long_wavelengths": 0.041, "birefringence_at_589_nm": 0.044, "abbe_number": 42, "onset_of_direct_absorption_at_1_per_μm_eV": 4.96, "onset_above_band_gap_eV": 0.42, "onset_of_direct_absorption_at_10_per_μm_eV": 5.79, "direct_absorption_at_589_nm_per_μm": 0, "efficiency_of_an_ideal_solar_cell_0.5_μm_thick_by_direct_absorption_percent": 0.0}, "structure": {"cell": {"a": 6.274, "b": 6.872, "c": 9.101, "beta": 108.22}, "sites": [["Cs", "2e", 0.1855, 0.25, 0.4437], ["Ca", "2e", 0.6713, 0.25, 0.9489], ["Cu", "2e", 0.1107, 0.25, 0.8242], ["Cl", "2e", 0.1192, 0.25, 0.0756], ["Cl", "2e", 0.7571, 0.25, 0.6596], ["Cl", "4f", 0.3353, 0.5091, 0.7985]], "relaxed_in": "r²SCAN+rVV10", "starting_structure": "a calculated one from the Alexandria database"}, "ground_state": {"method": "r²SCAN+rVV10", "program": "dft", "energy_above_hull_meV_per_atom": 45, "magnetic_order": "none"}, "notes_on_the_results": {"notes": ["Every transition is moved up by 1.35 eV, which makes the least direct gap 4.63 eV, as in HSE06. The band gap in HSE06 is 4.54 eV, and without phonons nothing is absorbed between the two.", "The transition across r²SCAN+rVV10's least direct gap, at Γ, is forbidden or nearly so: its Kane energy 2|p|²/m is under 0.01 eV. The first transition at that point whose mean Kane energy is 1 eV or more lies 2.66 eV higher.", "Direct absorption that is under 1 per μm, but can still matter in a thick piece, begins at the least direct gap of 4.63 eV.", "Some polarisation reaches 1 per μm at 4.90 eV, and at 5.23 eV all of them do, a spread of 0.33 eV. The first polarisation lies along b and the last at 29° from a, 90° apart.", "Up to 12 eV, the mean ε₂, smoothed by 0.1 eV, has peaks of 1.7 at 6.1 eV and 5.1 at 9.8 eV."]}, "run_times": {"this_property": ["HSE06 single point with band energies (14 atoms, 18 k-points, bands at 6 k-points): 17 s on 16 vCPUs (Intel Xeon).", "r²SCAN+rVV10 single point with independent-particle optics (14 atoms, 54 k-points, 144 bands, k·p interpolation between the k-points): 2.0 min on 4 vCPUs (Intel Xeon).", "r²SCAN+rVV10 single point with independent-particle optics (14 atoms, 54 k-points, 1 k-point for the optics, 40 empty bands): 71 s on 4 vCPUs (Intel Xeon).", "Together these used 17 vCPU-minutes."]}}